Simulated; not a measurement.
{"formula": "C12H8FeMoN2O4", "space_group": "P2_1/m", "property": "magnetocrystalline anisotropy and orbital moments", "method": {"name": "r²SCAN with spin–orbit coupling, by second variation with a local stand-in for r²SCAN's exchange–correlation kernel in the spins' response", "program": "dft", "known_error": "On insulators with first-row d³ or high-spin d⁵ ions in our tests, it missed the measured anisotropy by up to 0.35 meV per magnetic atom."}, "notes": ["These values belong to the calculated collinear order, which may well not be the real one, and another order would have others.", "Orbital moments are means over a site's atoms, within atomic spheres, in second variation, and positive where parallel to the atom's spin.", "None of the insulators with first-row d³ or high-spin d⁵ ions that we set against measurement had a measured anisotropy over 0.3 meV per magnetic atom. Where the calculated one was larger, PBE and r²SCAN have differed by as much as a factor of two or three.", "The finest k-mesh has 360 points, with 301 empty bands and a smearing of 0.05 eV.", "The anisotropy is for 0 K, and includes the dipolar energy. We haven't tested the orbital moments against measurements.", "An element's sites are numbered as they come in the structure.", "The remaining notes are on the crystal's structure and ground state.", "Without a U, the gap in r²SCAN+rVV10 of a compound with moments on an open d shell can be several times too narrow.", "r²SCAN+rVV10 can choose the wrong magnetic order, or give one to a crystal that really has none."], "caution": "The crystal's structure or ground state is in some doubt; see the notes after the results.", "values": {"anisotropy_constant_MJ_per_m3": 0.56, "anisotropy_energy_meV_per_magnetic_atom": 0.99, "easy_axis": "[−0.35 0 1]", "hard_axis": "b", "direction_is_clear_of_the_known_error": true, "spin_magnetisation_T": 0.16, "orbital_moments_μB": {"spins along [−0.35 0 1]": {"Fe": 0.059}, "spins along [1 0 0.38]": {"Fe": 0.017}}}, "structure": {"cell": {"a": 8.791, "b": 6.303, "c": 10.484, "beta": 100.61}, "sites": [["N", "2e", 0.0682, 0.25, 0.3885], ["N", "2e", 0.1436, 0.25, 0.1556], ["H", "2e", 0.1225, 0.25, 0.8341], ["H", "2e", 0.1308, 0.25, 0.5874], ["H", "2e", 0.3087, 0.25, 0.0387], ["H", "2e", 0.5566, 0.25, 0.1925], ["H", "2e", 0.6261, 0.25, 0.9759], ["H", "2e", 0.6403, 0.25, 0.4366], ["H", "2e", 0.8356, 0.25, 0.8389], ["H", "2e", 0.8593, 0.25, 0.6262], ["Fe", "2e", 0.2885, 0.25, 0.34], ["Mo", "2e", 0.4975, 0.25, 0.6831], ["C", "2e", -0.0096, 0.25, 0.1597], ["C", "2e", 0.0332, 0.25, 0.5071], ["C", "2e", 0.0782, 0.25, 0.924], ["C", "2e", 0.1856, 0.25, 0.0402], ["C", "2e", 0.6768, 0.25, 0.1818], ["C", "2e", 0.7158, 0.25, 0.0622], ["C", "2e", 0.7598, 0.25, 0.4231], ["C", "2e", 0.7926, 0.25, 0.2969], ["C", "2e", 0.874, 0.25, 0.0477], ["C", "2e", 0.881, 0.25, 0.5278], ["C", "2e", 0.9222, 0.25, 0.9272], ["C", "2e", 0.9499, 0.25, 0.2847], ["O", "2e", 0.3747, 0.25, 0.7929], ["O", "2e", 0.3854, 0.25, 0.5227], ["O", "4f", 0.3837, 0.5169, 0.2946]], "relaxed_in": "r²SCAN+rVV10", "starting_structure": "a measured one from the Crystallography Open Database"}, "ground_state": {"method": "r²SCAN+rVV10", "program": "dft", "energy_above_hull_meV_per_atom": 173, "magnetic_order": "ferromagnetic", "kind_of_order_is_decided_in_this_method": false}, "notes_on_the_results": {"notes": ["Spin–orbit coupling is added to the collinear state by second variation. In r²SCAN the spin moments within atomic spheres are N1 0.03, N2 0.03, Fe 3.42, O2 0.06, O3 0.06 μB. Without spin–orbit coupling, and on a rough k-mesh, the gap is about 0.6 eV.", "The easiest direction is [−0.35 0 1]. Spins along [1 0 0.38] cost 0.99 meV per magnetic atom more, and along b, the hardest, 1.16. The barrier between the first two is K = 0.56 MJ/m³.", "In meV per magnetic atom, the energy along [1 0 0.38] less that along [−0.35 0 1] is made of +1.00 from spin–orbit coupling in second variation and −0.01 from the dipolar fields of every atom's moment, an anion's too (without a sample's shape). Half the change in each element's spin–orbit energy is N +0.00, H +0.00, Fe +0.90, Mo +0.10, C +0.00, O −0.01. That splits what two elements cause together equally between them, and would add up to the first part if second order were exact.", "The anisotropy field 2|K|/M would be 8.6 T and the hardness 5.13, but no field, magnetic hardness or energy product is given as a value where μ₀M is under 0.2 T.", "The remaining notes are on the crystal's structure and ground state.", "The crystal's relaxation moved far from the starting structure.", "Its volume ends 6% smaller than in the measured structure from which it began. The calculation leaves out thermal and zero-point expansion.", "The magnetic order is undecided, since the lowest states are too close to rank with confidence."]}, "run_times": {"this_property": ["r²SCAN single point with force-theorem magnetic anisotropy, 2 runs (56 atoms, 45 k-points, spin-polarised): 2.0 min and 9.5 min (360-point k-mesh for the non-self-consistent bands) on 16 vCPUs (AMD EPYC).", "pymatgen, Ewald sums of magnetic dipoles: 1 s on 4 vCPUs (Intel Xeon).", "Together these used 3.1 vCPU-hours."]}}